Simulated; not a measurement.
{"material": "amorphous Si₁₂Te₄₉Se₃₉", "nominal_atomic_percent": {"Se": 39.0, "Si": 12.0, "Te": 49.0}, "how_its_cells_were_made": "A learned potential (a NEP) cooled 6 melts of about 100 atoms (starting temperature 1200 K) at 0.7 K/ps, under 0.3 GPa, and another, PET-MAD, annealed them. VASP, in r²SCAN+rVV10 without spin, then relaxed each glass's atoms and volume at 0 K. The melts were cooled under a load, which was chosen to bring six trial glasses near their measured densities. So fast a quench leaves more disorder than a real glass has, and the composition may really crystallise or unmix.", "cell": "Number 3 of 6. One cell's values scatter about the glass's.", "atoms_in_the_cell": {"Se": 39, "Si": 12, "Te": 49}, "structure": {"method": "A learned potential's quench, last relaxed in r²SCAN+rVV10 by our DFT code.", "cubic_cell_side_angstrom": 14.854, "positions_angstrom": {"Se": [[0.41, 4.43, 7.28], [2.39, 13.01, 3.41], [4.04, 3.8, 6.74], [10.66, 10.39, 2.39], [6.89, 3.8, 3.93], [7.32, 2.77, 7.33], [13.83, 5.12, 1.92], [13.06, 8.77, 12.18], [9.93, 7.8, 14.25], [1.46, 9.9, 4.68], [11.06, 14.09, 1.97], [12.46, 5.28, 13.32], [9.55, 9.85, 7.76], [9.75, 5.7, 7.75], [2.52, 8.22, 1.1], [6.48, 4.08, 0.11], [13.39, 8.42, 0.72], [6.43, 8.52, 1.17], [3.84, 1.69, 2.51], [1.5, 1.14, 5.54], [9.19, 1.1, 4.29], [8.66, 13.91, 11.29], [4.83, 11.07, 11.04], [11.72, 2.51, 0.97], [4.08, 11.04, 14.58], [0.43, 11.32, 14.01], [7.98, 6.82, 6.66], [4.62, 0.65, 8.96], [0.1, 1.33, 1.98], [14.11, 11.97, 2.01], [7.84, 10.95, 13.44], [7.34, 10.72, 5.04], [12.5, 13.15, 10.62], [1.88, 4.21, 3.82], [2.51, 7.67, 11.85], [12.75, 2.83, 4.65], [5.55, 0.47, 5.38], [11.54, 11.51, 14.06], [13.68, 6.04, 10.1]], "Si": [[12.18, 7.5, 13.86], [4.43, 8.81, 0.05], [10.76, 14.63, 10.67], [5.72, 11.67, 13.08], [7.32, 1.94, 5.17], [13.4, 2.95, 2.46], [1.95, 3.35, 5.96], [11.97, 4.75, 0.62], [11.9, 12.04, 1.39], [5.21, 1.86, 7.14], [13.41, 10.15, 14.02], [1.76, 1.97, 3.4]], "Te": [[13.24, 12.75, 4.36], [10.64, 4.26, 4.44], [12.99, 12.63, 8.11], [10.26, 1.02, 8.48], [9.17, 2.53, 13.12], [9.7, 6.54, 10.17], [4.31, 3.87, 11.71], [3.88, 14.03, 1.77], [1.46, 10.34, 8.31], [5.84, 14.16, 13.45], [7.89, 1.51, 10.88], [2.8, 2.0, 10.4], [1.62, 13.62, 10.68], [4.85, 7.49, 12.8], [4.01, 10.11, 3.98], [6.78, 10.15, 9.58], [9.26, 7.86, 4.53], [9.64, 12.45, 7.75], [6.97, 13.01, 8.41], [5.32, 11.59, 6.47], [1.66, 6.64, 7.08], [2.71, 12.8, 8.03], [5.93, 5.58, 8.93], [1.11, 5.91, 13.19], [12.62, 0.3, 7.08], [4.66, 7.91, 9.27], [8.21, 8.96, 11.8], [9.82, 5.93, 1.22], [8.52, 13.09, 4.66], [14.82, 14.46, 13.17], [2.77, 5.69, 0.46], [5.7, 6.46, 2.47], [0.9, 7.5, 4.47], [2.9, 14.27, 13.73], [11.54, 1.08, 12.69], [11.73, 6.87, 4.8], [0.23, 2.32, 12.32], [13.61, 7.96, 8.44], [11.51, 10.59, 4.79], [7.6, 4.87, 11.09], [12.19, 3.93, 9.63], [7.62, 2.48, 1.8], [11.36, 9.4, 9.58], [5.02, 7.71, 4.91], [7.34, 12.63, 2.2], [14.09, 1.95, 9.69], [8.97, 14.08, 0.47], [0.75, 10.97, 11.0], [4.3, 2.8, 14.32]]}}, "density": {"method": "The volume that VASP's r²SCAN+rVV10 gave after the learned potential's quench.", "known_error": "It was about 4% under the measured density in 32 chalcogenide glasses and films.", "g_per_cm3": 4.9}, "thermal_conductivity": {"method": "Calculated by the harmonic theory of Allen and Feldman, in r²SCAN+rVV10 without spin, by our plane-wave PAW DFT code. That relaxed the cell's atoms again at its volume, to 0.003 eV/Å, and found its force constants by perturbation theory, at 300 eV and Γ. They were interpolated to 4×4×4 wavevectors. The long-ranged forces of the Born charges are left out in this cell, where the filled and empty levels at that k-point, which may be a defect's, lie within 0.5 eV, and the levels there are smeared by 0.05 eV. A mode's diffusivity sums its couplings to the others by the heat flux, and we gave that sum's delta function a Gaussian's standard deviation of 0.31 meV, which is four spacings of the lower half of the modes. The modes have Bose–Einstein statistics, and the structure is frozen at every temperature. Anharmonicity, the long free paths of sound waves, any electrons' heat and a film's interfaces are left out.", "known_error": "It usually reads low, and it failed its check on changes. For about 35 chalcogenide glasses and films at room temperature, it gave a median of about 0.75 of the measured value, and 0.6 to 1.15 for eight in ten. Most bulk selenides read about 0.7, as did Ge₂Sb₂Te₅, the best-measured film, while one laboratory's films and two Te-rich glasses mostly read high. It followed the changes among bulk Ge–Ga–Se glasses, but among like tellurides it did worse than assuming none. Other temperatures are unchecked, and many such glasses soften or crystallise below 600 K.", "cautions": ["Some of these results are doubtful; see the notes after them."], "at_300_k_w_per_m_k": 0.13, "along_x_y_and_z_at_300_k_w_per_m_k": [0.121, 0.133, 0.135], "by_temperature_w_per_m_k": {"100 K": 0.123, "150 K": 0.127, "200 K": 0.129, "250 K": 0.129, "300 K": 0.13, "400 K": 0.13, "500 K": 0.13, "600 K": 0.131}, "notes_on_the_results": {"cautions": ["In this cell, some interpolated modes away from Γ are imaginary, and are left out."]}}, "run_times": ["r²SCAN+rVV10 relaxation, perturbation theory and Allen–Feldman sums in our DFT code (100 atoms): 998 s on 16 vCPUs (AMD EPYC)."]}